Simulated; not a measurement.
{"material": "amorphous Sr₃₉Ta₃₁Zr₃₀ oxide", "nominal_atomic_percent": {"O": 63.83, "Sr": 14.1, "Ta": 11.21, "Zr": 10.85}, "how_its_cells_were_made": "The learned potential PET-MAD-S 1.6 cooled 6 melts of about 100 atoms (starting temperature 4300 to 4500 K) at 94 to 99 K/ps, with its pressure corrected to DFT's, to 45% of their starting temperature, and then to 300 K in a few ps. VASP, in r²SCAN+rVV10 without spin, then relaxed each glass's atoms and volume at 0 K. Springs kept the hot anions from pairing. So fast a quench leaves more disorder than a real glass has, and the composition may really crystallise or unmix.", "cell": "Number 1 of 6. One cell's values scatter about the glass's.", "atoms_in_the_cell": {"O": 66, "Sr": 14, "Ta": 12, "Zr": 11}, "structure": {"method": "A learned potential's quench, last relaxed in r²SCAN+rVV10 by our DFT code.", "cubic_cell_side_angstrom": 11.437, "positions_angstrom": {"O": [[1.55, 10.45, 8.31], [0.77, 1.27, 6.82], [3.75, 7.15, 1.37], [10.8, 0.08, 10.36], [6.31, 2.12, 5.17], [2.06, 9.06, 2.88], [1.8, 2.73, 0.84], [4.74, 4.7, 8.28], [0.21, 7.65, 1.92], [4.17, 2.91, 10.13], [9.88, 0.25, 5.38], [4.68, 10.0, 2.89], [9.06, 5.89, 2.41], [8.79, 6.01, 9.91], [7.6, 10.69, 5.89], [5.77, 7.58, 2.93], [3.72, 2.55, 7.31], [8.25, 8.76, 3.61], [8.37, 7.22, 6.67], [1.77, 4.55, 7.35], [1.75, 0.35, 2.35], [11.29, 6.76, 8.26], [6.68, 1.59, 7.56], [4.59, 4.85, 0.28], [10.45, 1.46, 2.52], [7.33, 3.93, 8.56], [1.62, 8.81, 11.42], [1.09, 7.12, 6.04], [1.29, 5.6, 3.28], [9.16, 3.42, 1.44], [9.22, 1.96, 7.35], [4.23, 9.26, 9.82], [6.94, 5.07, 6.46], [10.45, 6.97, 4.37], [7.14, 4.71, 0.32], [3.46, 6.87, 7.34], [8.42, 0.2, 9.31], [1.93, 8.08, 9.04], [9.57, 2.92, 9.83], [8.56, 0.46, 0.81], [3.45, 11.16, 6.27], [10.72, 9.71, 3.59], [6.27, 4.92, 2.92], [6.92, 7.24, 8.79], [8.75, 2.64, 4.22], [1.9, 11.16, 11.32], [7.97, 0.12, 3.5], [10.27, 9.67, 0.93], [6.7, 1.91, 10.39], [6.35, 7.42, 0.01], [3.52, 0.24, 9.41], [4.1, 1.54, 3.69], [10.12, 9.16, 6.27], [6.67, 2.33, 2.03], [3.24, 7.47, 4.42], [9.43, 8.96, 9.76], [1.77, 2.41, 9.3], [4.88, 4.19, 5.28], [4.22, 1.67, 0.95], [7.38, 9.71, 10.93], [9.68, 5.13, 7.11], [1.42, 2.74, 3.84], [2.38, 5.42, 9.64], [8.97, 7.34, 0.52], [10.9, 5.07, 0.23], [3.65, 3.85, 2.69]], "Sr": [[10.66, 4.12, 3.39], [2.2, 5.21, 0.96], [11.21, 7.41, 10.6], [11.15, 3.29, 7.96], [2.68, 4.71, 5.04], [5.3, 11.33, 4.83], [0.51, 0.57, 4.42], [2.78, 8.94, 6.49], [5.95, 11.08, 9.27], [4.6, 6.83, 9.66], [10.54, 11.07, 7.88], [6.83, 9.98, 1.86], [10.95, 2.21, 0.2], [7.29, 6.44, 4.5]], "Ta": [[9.16, 10.01, 4.85], [7.88, 7.83, 10.34], [3.97, 8.28, 2.87], [8.09, 2.15, 9.03], [2.67, 2.09, 2.58], [8.59, 1.67, 2.51], [9.04, 5.17, 0.6], [3.17, 3.79, 8.75], [9.26, 10.68, 10.92], [1.77, 6.44, 7.98], [2.47, 9.81, 9.92], [8.03, 5.69, 7.89]], "Zr": [[8.11, 1.33, 5.77], [1.04, 7.39, 3.84], [5.74, 3.42, 6.95], [2.5, 0.82, 7.59], [2.86, 1.5, 10.94], [5.43, 3.22, 3.61], [10.37, 7.1, 6.46], [0.92, 10.0, 1.46], [9.77, 7.96, 2.39], [5.72, 3.05, 0.25], [5.71, 6.07, 1.38]]}}, "density": {"method": "The volume that VASP's r²SCAN+rVV10 gave after the learned potential's quench.", "known_error": "It was 4% from the measured density (root mean square) in 45 oxide glasses and dense films.", "g_per_cm3": 6.06}, "thermal_conductivity": {"method": "Calculated by the harmonic theory of Allen and Feldman, in r²SCAN+rVV10 without spin, by our plane-wave PAW DFT code. That relaxed the cell's atoms again at its volume, to 0.003 eV/Å, and found its force constants by perturbation theory, at 500 eV and Γ. They were interpolated to 4×4×4 wavevectors, with the long-ranged forces of the Born charges. A mode's diffusivity sums its couplings to the others by the heat flux, and we gave that sum's delta function a Gaussian's standard deviation of 0.98 meV, which is four spacings of the lower half of the modes. The modes have Bose–Einstein statistics, and the structure is frozen at every temperature. Anharmonicity, the long free paths of sound waves, any electrons' heat and a film's interfaces are left out.", "known_error": "It usually reads low, and it failed its check on films. For about 55 bulk oxide glasses at room temperature, it gave a median 0.8 of the measured value, and 0.65 to 1.1 for eight in ten. About a quarter of those were measured as diffusivities, which we multiplied by our own heat capacities. For 19 oxide and nitride films the median was 0.8 too, but that range was 0.5 to 1.6, and it predicted the changes between one laboratory's films no better than assuming none. In–Zn and In–Ga–Zn oxides read 0.45 to 0.75, and no oxide of Hf or Zr could be checked. Other temperatures are nearly unchecked, and the cold values can be much lower still, as Si₃N₄'s was at 100 K.", "cautions": ["Some of these results are doubtful; see the notes after them."], "at_300_k_w_per_m_k": 0.727, "along_x_y_and_z_at_300_k_w_per_m_k": [0.701, 0.775, 0.705], "by_temperature_w_per_m_k": {"100 K": 0.397, "150 K": 0.524, "200 K": 0.616, "250 K": 0.681, "300 K": 0.727, "400 K": 0.784, "500 K": 0.815, "600 K": 0.834}, "notes_on_the_results": {"cautions": ["In this cell, some interpolated modes away from Γ are imaginary, and are left out."]}}, "dielectric_response": {"method": "Perturbation theory in r²SCAN+rVV10 by our DFT code, on a shifted 2×2×2 mesh, with the ions' part from the harmonic modes at Γ. One soft mode can dominate that part in a cell.", "known_error": "These weren't themselves checked against measurements. In 356 oxide cells both constants were a median 2% above those of a method in VASP, whose static constant erred by about 25% against measured oxides. That one was 1.6 to 1.8 times too high for five of nine films with much La or Zr, and only 0.4 to 0.6 of the four highest measured constants, those of Nb₂O₅, SrTa₂O₆, LaLuO₃ and a bismuth borate.", "electronic_dielectric_constant": 3.9, "static_dielectric_constant": 21.5, "mean_born_charges_e": {"O": -2.37, "Sr": 2.59, "Ta": 5.62, "Zr": 4.8}}, "run_times": ["r²SCAN+rVV10 relaxation, perturbation theory with a field and Allen–Feldman sums in our DFT code (103 atoms): 658 s on 16 vCPUs (AMD EPYC)."]}